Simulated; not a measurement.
{"formula": "InSeCl", "space_group": "P2_1/c", "property": "orbital make-up of the electronic states", "method": {"name": "r²SCAN+rVV10, with Löwdin's projections of the states", "program": "our DFT code", "known_error": "In our tests on 61 crystals, our DFT code and VASP agreed within 0.05 eV on a centre and 1 point on a share nine times in ten, but another choice of orbitals often changes a share by 10 to 60% of itself, and typically moves a centre by 0.1 eV, or by 0.3 for an early metal's d and 0.7 for a metal's p."}, "notes": ["Our DFT code projects the states on free atoms' orbitals, made orthogonal by Löwdin's method, and our own script averages over energy, so counts and shares are approximate.", "A shell's centre is the mean energy of the middle 80% of its filled states, over all its element's atoms, and its marks are the means around their 10% and 90% points. Its count includes its share of the bonds, so a formally empty shell has one too.", "Energies are from the valence-band top, and states are counted down to −17 eV. A shell may have gaps between its marks, so its centre is a mean and needn't be a level. Weight in a distant band can pull a mark far out, and the centre too.", "The shares of the highest filled and the lowest empty state are means over any states that are degenerate with them. Those within 0.3 eV can differ, since a flatter band nearby can outweigh that state.", "The rest of the states lies in shells that aren't named, such as most elements' outer s, or in no orbital, as between the atoms.", "These states are calculated without spin–orbit coupling, which would split In 5p and Se 4p.", "The remaining notes are on the crystal's structure and ground state.", "The gap in r²SCAN+rVV10 is typically 20 to 30% too narrow, by our tests."], "caution": "The crystal's structure or ground state is in some doubt; see the notes after the results.", "values": {"filled_shells": {"In 5s": {"electrons_per_atom": 1.0, "centre_eV": -5.32, "lower_mark_eV": -11.4, "upper_mark_eV": -2.5}, "In 5p": {"electrons_per_atom": 1.5, "centre_eV": null, "lower_mark_eV": null, "upper_mark_eV": -1.1}, "Se 4p": {"electrons_per_atom": 4.4, "centre_eV": -1.56, "lower_mark_eV": -4.5, "upper_mark_eV": -0.2}, "Cl 3p": {"electrons_per_atom": 5.4, "centre_eV": -2.69, "lower_mark_eV": -4.5, "upper_mark_eV": -1.1}}, "shares_within_0.3_eV_of_the_valence_band_top_percent": {"Se 4p": 84, "Cl 3p": 8, "In 5p": 4, "In 5s": 1, "the rest": 3}, "shares_within_0.3_eV_of_the_conduction_band_bottom_percent": {"In 5s": 46, "Se 4p": 36, "Cl 3p": 6, "In 5p": 3, "the rest": 8}, "shares_of_the_highest_filled_state_percent": {"Se 4p": 89, "Cl 3p": 7, "In 5p": 2, "the rest": 2}, "shares_of_the_lowest_empty_state_percent": {"In 5s": 45, "Se 4p": 40, "Cl 3p": 4, "In 5p": 3, "the rest": 8}}, "structure": {"cell": {"a": 6.665, "b": 7.503, "c": 6.893, "beta": 112.88}, "sites": [["In", "4e", -0.0278, 0.1257, 0.2659], ["Se", "4e", 0.2496, 0.6199, 0.9823], ["Cl", "4e", 0.2456, 0.1232, 0.0096]], "relaxed_in": "r²SCAN+rVV10", "starting_structure": "a calculated one, made by putting other elements into a structure from the Materials Project or the Crystallography Open Database and relaxing it with the learned potential PET-OMat"}, "ground_state": {"method": "r²SCAN+rVV10", "program": "our DFT code", "energy_above_hull_meV_per_atom": 0, "magnetic_order": "none"}, "notes_on_the_results": {"notes": ["Part of In 5p lies far down, among the s bands, which pull its lower mark down to −14.3 eV, and can pull its centre too, which comes out at −5.75 eV, so neither is given as a value.", "The remaining notes are on the crystal's structure and ground state.", "The crystal's relaxation moved far from the starting structure."]}, "run_times": {"this_property": ["Our DFT code, r²SCAN+rVV10 single point with density of states (12 atoms, 4×4×4 k-mesh, 648-point k-mesh for the density of states): 21 s on 16 vCPUs (AMD EPYC)."]}}